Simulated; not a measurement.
{"subject": "Segregation of N as an interstitial to the coincidence interface of tetragonal MoSi2(110) with Ti(0001)", "series": ["Guests as interstitials at the coincidence interface of tetragonal MoSi2(110) with Ti(0001), in which the guest changes", "N as an interstitial at the interfaces of MoSi2 (C11b), in which the other material or the faces that meet changes"], "method": "Plane-wave PAW r²SCAN, at a cutoff of 510 eV, with no spin–orbit coupling, zero-point energy or entropy. The periodic cell has 108 sites and one guest for every 0.71 nm² of the interface, 9.0 Å from its images. Its size is fixed, and its second interface, whose atoms are held, is 13.5 Å away across the MoSi2. The learned potential PET-MAD proposed forms at the interface from 66 starts. r²SCAN relaxed 7 of those forms, mostly the likeliest to be lowest. The perfect crystal, in a cell of 81 sites, was searched likewise. Throughout, the perfect crystal included, the guest is an added atom. It may prefer another sort of site, which isn't compared here. A guest beside a vacancy wasn't tried, and a large one may lie lower there. Nor was it tried on the sites of the Ti or inside that, where it may lie lower. Relaxations ran to 0.015 eV/Å, looser than the program's default, on 6 k-points with a Gaussian smearing of 0.25 eV. Each energy is a single point on 35 k-points, at a smearing of 0.15 eV, with a search for lower electronic states, extrapolated to no smearing. In those the program solves a few k-points and interpolates to the rest, which isn't its default, and the search's trials take a coarser mesh. The other cells' meshes are about as dense. The other methods are such single points on r²SCAN's lowest structures, scaled to their own volume of MoSi2: PBEsol (480 eV, lengths × 0.9978) and RPBE (480 eV, lengths × 1.0101). Neighbours are an element's atoms up to 1.25 times as far as its nearest. A Bader charge is left out where the program warned that the basins are ill-defined. A segregation energy is a form's energy less that of the guest's lowest form in the perfect crystal, so a negative one means that the interface binds it. The perfect crystal's lowest form was also relaxed in r²SCAN in a cell of 432 sites. That changes its lowest energy by -0.02 eV in r²SCAN, -0.02 eV in PBEsol and -0.03 eV in RPBE, and the segregation energies count from there. Whether the guest would dissolve or precipitate isn't tested.", "known_errors": "In our tests on 6 cases at interfaces, twice the area moved the lowest segregation energy by 0.04 eV on average (8% of the mean size, and at most 0.11 eV), and the change in the work of separation by 0.07 eV on average (8% of the mean size, and at most 0.18 eV). Harder searches on other potentials found a form over 0.05 eV lower, in the bulk or at the interface, in none of 20 random cases, and on the faces in 4 of 20. None of those tests had a compound wire or SiO2. An added guest in a conducting compound has many forms. In MoSi2 and WSi2 a defect's energy can converge slowly with the cell's size. So a weak binding's sign may differ at a lower coverage. ", "lab_check": "Too few measurements could be compared to pass or fail our segregation energies at interfaces. Against the only one, a loosely measured enthalpy at Al's interface with Al₂O₃, r²SCAN bound the guest too weakly, by 57% of the measured size.", "clean_interface": {"method": "r²SCAN", "surface_cells_of_wire_and_partner": [4, 9], "angle_between_their_shortest_lattice_vectors_deg": 0.1, "wire_strain_percent": 0, "partner_principal_strains_percent": [2.8, 2.5], "wire_thickness_A": 13.5, "partner_thickness_A": 9.2, "wire_atoms_in_a_full_layer": 12, "wire_atoms_added_at_the_interface": 0, "wires_outer_layers": [{"atoms": 12, "spacing_from_the_partners_first_layer_A": 2.31}], "pairs_across_the_interface": {"Mo-Ti": {"shortest_A": 2.55, "within_3.77_A": {"pairs_per_nm2": 26.8, "mean_A": 3.3}}, "Si-Ti": {"shortest_A": 2.43, "within_3.25_A": {"pairs_per_nm2": 24.0, "mean_A": 2.73}}}, "work_of_separation_J_m2": 3.98, "work_of_parting_one_layer_within_the_wire_J_m2": 3.75, "found_by": "learned potentials' searches over translations and the number of the wire's formula units, with the lowest forms relaxed in r²SCAN. The orientation and termination were chosen, and the interface was kept sharp."}, "in_the_perfect_crystal": [{"form": "interstitial", "r²SCAN": {"nearest_site_of_the_clean_cell_A": 1.64, "guest_to_neighbours_A": {"Si": [1.75, 1.75], "Mo": [2.05, 2.05]}, "guest_Voronoi_volume_A3": 8.5, "largest_move_of_the_host_A": 0.2, "guest_Bader_charge_e": -2.16}}, {"form": "interstitial", "r²SCAN": {"nearest_site_of_the_clean_cell_A": 1.41, "guest_to_neighbours_A": {"Si": [1.72, 1.72], "Mo": [1.97, 2.35, 2.35]}, "guest_Voronoi_volume_A3": 9.6, "largest_move_of_the_host_A": 0.39, "guest_Bader_charge_e": -2.12, "above_the_lowest_eV": 0.49}}], "at_the_interface": [{"form": "interstitial, 1.1 Å from the plane, towards the Ti", "such_places_per_nm2": 2.82, "r²SCAN": {"nearest_site_of_the_clean_cell_A": 1.56, "guest_to_neighbours_A": {"Ti": [1.96, 1.96, 2.14, 2.14, 2.27], "Mo": [2.19]}, "guest_Voronoi_volume_A3": 9.4, "largest_move_of_the_host_A": 0.52, "guest_Bader_charge_e": -1.78, "segregation_energy_eV": -5.73}}, {"form": "interstitial, 1.1 Å from the plane, towards the Ti", "such_places_per_nm2": 1.41, "r²SCAN": {"nearest_site_of_the_clean_cell_A": 1.56, "guest_to_neighbours_A": {"Ti": [1.96, 1.96, 2.14, 2.2, 2.27], "Mo": [2.22]}, "guest_Voronoi_volume_A3": 9.6, "largest_move_of_the_host_A": 0.46, "segregation_energy_eV": -5.64}}, {"form": "interstitial, 1.6 Å from the plane, towards the Ti", "such_places_per_nm2": 2.82, "r²SCAN": {"nearest_site_of_the_clean_cell_A": 1.7, "guest_to_neighbours_A": {"Ti": [1.89, 1.89, 1.9, 1.92]}, "guest_Voronoi_volume_A3": 10.7, "largest_move_of_the_host_A": 0.24, "segregation_energy_eV": -5.26}}, {"form": "interstitial, 1.6 Å from the plane, towards the Ti", "such_places_per_nm2": 1.41, "r²SCAN": {"nearest_site_of_the_clean_cell_A": 1.73, "guest_to_neighbours_A": {"Ti": [1.88, 1.89, 1.89, 1.92]}, "guest_Voronoi_volume_A3": 10.7, "largest_move_of_the_host_A": 0.2, "segregation_energy_eV": -5.17}}, {"form": "interstitial, 0.2 Å from the plane, towards the Ti", "such_places_per_nm2": 2.82, "r²SCAN": {"nearest_site_of_the_clean_cell_A": 1.56, "guest_to_neighbours_A": {"Ti": [1.92, 2.02, 2.03], "Si": [1.98], "Mo": [2.06]}, "guest_Voronoi_volume_A3": 9.5, "largest_move_of_the_host_A": 0.37, "segregation_energy_eV": -4.42}}, {"form": "interstitial, 0.3 Å from the plane, towards the Ti", "such_places_per_nm2": 2.82, "r²SCAN": {"nearest_site_of_the_clean_cell_A": 1.68, "guest_to_neighbours_A": {"Si": [1.79], "Ti": [1.95, 1.99, 2.01], "Mo": [2.22]}, "guest_Voronoi_volume_A3": 9.2, "largest_move_of_the_host_A": 0.14, "segregation_energy_eV": -4.39}}], "lowest_form": {"segregation_energy_eV": {"r²SCAN": -5.73, "PBEsol": -5.45, "RPBE": -5.07}, "agreement": "The methods agree on the sign. In r²SCAN, PBEsol and RPBE the interface binds the guest. They span 0.66 eV, or 12% of the largest."}, "cohesion": {"method": "The cell is parted between its two materials by 13 Å of vacuum, with a dipole correction, and relaxed. The change in the work of separation is the guest's energy on the faces less that in its lowest form at the interface (Rice and Wang's measure), so a positive one strengthens it and a negative one embrittles it. This is ideal brittle parting, with no plasticity, and it matters only as far as the guest gathers there. r²SCAN relaxed 5 of the potential's forms on the faces. The two materials stay joined at the cell's second interface.", "lab_check": "This sort missed its lab check, of the sign of a guest's effect on adhesion. With the guest in the lowest form that counted on either face, r²SCAN (in some cases r²SCAN+rVV10) had the right sign in 12 of 13 cases where it lowers a measured adhesion, and in 6 of 11 where it raises one (3 of 11 before we found values on oxides' faces unsound, and stopped counting them). With the guest kept on the wire's face those were 9 of 13 and 9 of 11. Most of the measurements are loose, and a bare face can be far more reactive than a real one.", "doubts": ["Some of these results are doubtful; see the notes after them."], "with_the_guest_on_the_face_of_the_wire": {"form": "added, 0.8 Å beyond the outermost plane of the face of MoSi2", "r²SCAN": {"guest_to_neighbours_A": {"Si": [1.73, 1.73]}, "largest_move_of_the_host_A": 0.22, "guest_Bader_charge_e": -2.1, "change_in_work_function_eV": 0.29, "segregation_energy_eV": -4.66}, "change_in_work_of_separation_eV_per_guest": {"r²SCAN": 1.08, "PBEsol": 1.31, "RPBE": 0.9}, "at_this_coverage": {"r²SCAN": {"J_m2": 0.24, "percent_of_the_clean_work": 6.1}}, "agreement": "The methods agree on the sign. In r²SCAN, PBEsol and RPBE it raises the work of this parting, which isn't the easiest. They span 0.41 eV, or 31% of the largest."}, "with_the_guest_on_the_face_of_the_other_material": {"form": "added, 0.2 Å beyond the outermost plane of the face of Ti", "r²SCAN": {"guest_to_neighbours_A": {"Ti": [1.89, 1.89, 1.9, 2.29]}, "largest_move_of_the_host_A": 0.21, "change_in_work_function_eV": -0.05, "segregation_energy_eV": -6.33}, "change_in_work_of_separation_eV_per_guest": {"r²SCAN": -0.59, "PBEsol": -0.54, "RPBE": -0.75}, "at_this_coverage": {"r²SCAN": {"J_m2": -0.13, "percent_of_the_clean_work": -3.4}}, "agreement": "The methods agree on the sign. In r²SCAN, PBEsol and RPBE it lowers the work of separation of the interface. They span 0.21 eV, or 28% of the largest."}, "notes_on_the_results": {"doubts": ["In r²SCAN, PBEsol and RPBE, on the faces, the cell without the guest is magnetic, and the guest can change its moments.", "The clean MoSi2 parts more easily within itself, so this isn't where the joint would break, and its own atoms may also gain by staying on the other face."]}}, "structure": {"about": "The lowest form at the interface, relaxed in r²SCAN, in Å, from the guest outwards. The interface is normal to z.", "cell": [[9.035, 0.0, 0.0], [4.496, 7.837, 0.0], [-0.394, -0.228, 22.774]], "atoms": "N 0.00 0.00 0.00; Ti 1.95 0.15 0.05; Ti -1.96 0.14 0.05; Ti 0.01 -0.38 2.10; Ti 0.00 -2.14 -0.11; Mo 0.00 0.14 -2.18; Ti 0.03 2.27 -0.01; Si -2.24 -1.23 -2.12; Si 2.24 -1.20 -2.15; Si 2.24 1.53 -2.11; Si -2.24 1.51 -2.14; Ti -1.70 1.93 2.34; Ti 1.69 1.91 2.41; Si 0.00 -2.52 -2.50; Si -0.01 2.82 -2.42; Ti 2.93 -0.83 2.47; Ti -3.03 -2.50 0.11; Ti 3.05 -2.49 0.05; Ti -2.98 -0.85 2.49; Ti 3.06 2.81 0.11; Ti 1.44 -3.24 2.31; Ti -1.44 -3.24 2.35; Ti 4.52 0.10 0.50; Si -1.13 -0.50 -4.45; Si 1.12 0.81 -4.44; Ti -1.47 0.12 4.59; Ti 1.53 0.11 4.70; Mo -2.25 -3.77 -2.31; Mo 2.27 -3.76 -2.30; Mo 1.15 -1.78 -4.51; Mo 4.52 0.15 -2.14; Mo -1.15 2.08 -4.49; Ti -0.04 -2.38 4.60; Ti 0.02 2.76 4.56; Ti 4.50 2.00 2.41; Si -4.48 -2.50 -2.13; Si 3.41 -0.49 -4.40; Si -3.41 0.80 -4.39; Si -1.15 -3.12 -4.55; Si 4.48 2.81 -2.12; Si 1.13 3.42 -4.53; Mo -3.38 -1.80 -4.46; Mo 3.38 2.11 -4.46; Ti -4.53 -3.40 2.28; Ti -2.98 -2.55 4.72; Ti 3.05 2.87 4.74; Ti 4.47 0.19 4.70; Ti 5.97 2.79 0.05; Mo 0.00 0.16 -6.74; Ti -0.06 -0.70 6.88; Ti -1.52 1.89 6.64; Si 0.02 -2.45 -6.75; Si -2.27 -1.15 -6.73; Si 2.26 -1.15 -6.74; Si 2.27 1.46 -6.73; Si -2.26 1.46 -6.75; Si -0.03 2.75 -6.76; Ti 1.44 1.91 6.94; Ti -2.97 -0.67 6.93; Ti 2.99 -0.73 7.09; Ti 1.50 -3.38 6.88; Si -5.64 -3.11 -4.48; Si 5.64 3.41 -4.48; Ti -5.96 -2.47 4.70; Ti -1.51 -3.33 7.10; Mo 2.27 -3.76 -6.74; Mo -2.25 -3.77 -6.75; Ti 5.96 2.83 4.62; Mo 4.52 0.16 -6.72; Si -4.50 -2.44 -6.74; Ti 4.56 1.92 6.93; Si 4.50 2.75 -6.74; Ti -4.53 -3.38 6.94; Si -1.12 -0.48 -9.02; Si 1.11 0.81 -9.02; Si 0.77 0.53 9.11; Mo 1.14 -1.80 -8.99; Si -1.49 -0.80 9.11; Mo -1.14 2.12 -9.01; Mo -1.53 1.89 9.19; Mo 0.74 -2.03 9.32; Si -1.14 -3.12 -9.00; Si 3.41 -0.48 -8.98; Si -3.39 0.81 -8.99; Si 1.12 3.42 -9.01; Si 0.79 3.23 9.13; Mo -3.38 -1.80 -9.00; Mo 3.38 2.12 -9.00; Si -3.84 0.55 9.13; Mo 2.99 1.88 9.30; Si 2.98 -0.73 9.53; Si -1.49 -3.32 9.53; Mo -3.78 -2.02 9.30; Si 5.19 3.26 9.11; Si -5.65 -3.12 -9.02; Si 5.65 3.42 -9.02; Mo 0.00 0.16 -11.28; Si -6.06 -3.28 9.11; Si 0.04 -2.44 -11.20; Si 2.24 -1.16 -11.20; Si -2.26 -1.14 -11.29; Si 2.25 1.47 -11.29; Si -2.25 1.47 -11.36; Si -0.02 2.76 -11.36; Mo -2.27 -3.77 -11.23; Mo 2.27 -3.76 -11.28; Mo 4.54 0.17 -11.23; Si -4.51 -2.46 -11.29; Si 4.51 2.77 -11.29"}, "run_times": ["relaxations with the learned potential PET-MAD, which propose the guest's sites, 4 runs (81 to 108 atoms): 136 to 179 s each on 16 vCPUs (AMD EPYC).", "r²SCAN relaxation, 19 runs (81 to 109 atoms): 67 to 702 s each on 8 vCPUs (AMD EPYC, Intel Xeon).", "r²SCAN single point, with a search for lower electronic states, in the DFT code, 12 runs (81 to 109 atoms): 309 to 4,562 s each on 8 vCPUs (AMD EPYC, Intel Xeon).", "PBEsol stresses of the perfect crystal, for its lattice, in the DFT code (3 atoms): 20 s on 16 vCPUs (AMD EPYC).", "PBEsol single point, with a search for lower electronic states, in the DFT code, 6 runs (81 to 109 atoms): 178 to 991 s each on 8 vCPUs (AMD EPYC, Intel Xeon).", "RPBE stresses of the perfect crystal, for its lattice, in the DFT code (3 atoms): 19 s on 16 vCPUs (AMD EPYC).", "RPBE single point, with a search for lower electronic states, in the DFT code, 6 runs (81 to 109 atoms): 123 to 1,831 s each on 8 vCPUs (AMD EPYC, Intel Xeon).", "r²SCAN relaxation, in which at least one calculation stopped for want of memory, 8 runs: 402 to 1,260 s each on 8 vCPUs (AMD EPYC, Intel Xeon).", "r²SCAN relaxation, 7 runs (108 to 109 atoms): 555 to 2,142 s each on 16 vCPUs (AMD EPYC, Intel Xeon).", "r²SCAN single point, with a search for lower electronic states, in the DFT code, in which at least one calculation stopped for want of memory: 387 s on 16 vCPUs (Intel Xeon).", "r²SCAN single point, with a search for lower electronic states, in the DFT code (108 atoms): 2,195 s on 32 vCPUs (Intel Xeon).", "r²SCAN relaxation, 2 runs (108 to 433 atoms): 20 to 44 s each on one H100.", "r²SCAN single point, with a search for lower electronic states, in the DFT code, 6 runs (109 to 433 atoms): 74 to 145 s each on one H100.", "PBEsol single point, with a search for lower electronic states, in the DFT code, 5 runs (108 to 433 atoms): 28 to 60 s each on one H100.", "RPBE single point, with a search for lower electronic states, in the DFT code, 5 runs (108 to 433 atoms): 32 to 56 s each on one H100.", "rev-vdW-DF2 stresses of the perfect crystal, for its lattice, in the DFT code (3 atoms): 36 s on 16 vCPUs (Intel Xeon).", "rev-vdW-DF2 single point, with a search for lower electronic states, in the DFT code, 2 runs (81 to 82 atoms): 142 to 218 s each on 8 vCPUs (AMD EPYC, Intel Xeon).", "rev-vdW-DF2 single point, with a search for lower electronic states, in the DFT code, 2 runs (432 to 433 atoms): 28 to 55 s each on one H100."]}